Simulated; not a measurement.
{"property": "core-level binding energies and their shifts (XPS)", "surface": "α-cristobalite SiO₂(101) with 4.9 single silanols per nm²", "species": "Sc(MeCp)3 (tris(methylcyclopentadienyl)scandium), adsorbed whole. Its Sc is bonded to 1 O of the surface. Within the adsorbate 2 Sc–C bonds opened.", "structure_from": "r²SCAN+rVV10 in our DFT code relaxed it, after a search with a learned potential. It's the lowest structure found in which the adsorbate stays whole, and its reactions, which may lead lower, weren't searched for. In that functional it lies at -1.24 eV from the clean slab and the free adsorbate.", "slab": "The slab was cut from the bulk crystal, with two sheets of tetrahedra. Its lowest layers are held at the bulk's places, and their cut bonds are capped with H. Its top was annealed with the learned potential PET-MAD-S 1.6, and r²SCAN+rVV10 then chose among several forms. Here its cell has 64 O, 32 Si, 37 H, Sc and 18 C in all, on 1.63 nm², which makes 0.61 of the added species per nm².", "definition": "A binding energy is the energy that takes one electron out of that atom's core shell, with the other electrons relaxed and the nuclei held, as in the main line of an X-ray photoelectron spectrum (XPS). It counts from the clean face's vacuum level, with the substrate's own lines held where they are on the clean face, as spectra are aligned in practice. A measured spectrum counts from the sample's Fermi level, and so lies several eV lower, so it's the distances between the lines here, the substrate's included, that compare with one. A shift is this line less the other, so that a positive one is a higher binding energy. Its initial-state part is the change in the depth of the shell's Kohn–Sham level without a hole, and its final-state part is the rest, which is negative where the hole is better screened. Satellites, multiplets and vibrations are left out.", "method": "Plane-wave PAW DFT in VASP 6.6.1, in r²SCAN, HSE06 and PBEsol, all on that one structure, with a cutoff of 450 eV, real-space projectors, Gaussian smearing of 0.05 eV, the Γ point, and the Coulomb kernel cut off across the vacuum. The PAW files are O, Si_GW, H, Sc_sv and C. Each energy is the difference of two self-consistent total energies, with and without the hole (ΔSCF). The hole is spherical and has no spin, and the rest of the core is frozen. The runs have no spin. The electron leaves the slab. Our own classical correction turns the thin slab, with a hole in every cell, into a thick solid with one hole. It treats the hole as a charge in a layered dielectric (after Komsa and Pasquarello, Phys. Rev. Lett. 110, 095505, 2013), whose permittivity is the slab's own answer to a field in r²SCAN. With a hole the bands' fillings are held, with few or no empty bands, so VASP's warnings of too few bands and of their order are expected. The energy is minimised until a step gains under 3 meV, or for at most 16 steps (twice, if those still gain over 30), in PBEsol from the ground state's orbitals, and then in each other functional from the last one's. That aims at the state which grows out of the ground state, though where the hole pulls an empty level down, electrons can drift into it. Charges are Bader's, from critic2, and count the hole's own. They're only a rough guide to a shift, since a hole makes its atom's basin swell, and the border between two atoms of one element moves easily. So a species' gain of Bader electrons overstates what the hole draws from the slab, most of all where its atom is bonded to the surface. A bond here is a distance within about 0.4 Å of the sum of two covalent radii.", "scale": "The calculation gives only differences, so each functional is made to match one measured line of each element, which no shift depends on: Sc 2p3/2 at 398.3 eV from the Fermi level in scandium (as given by NIST Technical Note 1289), with HSE06 made to match r²SCAN on ScCp3 gas instead; C 1s at 290.84 eV in CH4 gas (as given by Wang and Chong, 2025); O 1s at 539.9 eV in H2O gas (as given by Ozaki et al., 2016); Si 2p3/2 at 107.1 eV in SiH4 gas (our estimate from the 107.3 eV that Ozaki et al., 2016 give for Si 2p, which we take for the doublet's centre). ", "known_errors": "Our lab check was on OH, water and small molecules on oxides, half of them on TiO₂. r²SCAN missed 14 measured shifts between two lines of one element in one sample by 0.30 eV on average, or 11% of their mean size (HSE06 by 0.31 eV and PBEsol by 0.29 eV), and by 1.1 at most, and had the right sign in 14 of the 14 of 0.2 eV or more. It missed 4 distances between lines of unlike elements by 0.34 eV on average, or 0.16% (HSE06 by 0.26 eV and PBEsol by 0.53 eV), and by 0.5 at most. That met our own marks. It had no case like this one, with such a species on this sort of substrate, so these values' errors may be larger. A transition metal's own line in a compound is less sure: r²SCAN missed 6 measured shifts of Ti, Cr, Fe and Co between gases by 0.45 eV on average, or 18% (HSE06 by 0.30 eV). The scale of Sc is set in a metallic crystal, and carries over to other materials less well. On such scales r²SCAN's binding energies of gases were off from measurements by -0.1 to +0.1 eV for Sn, -1.2 to -0.3 eV for Ti, -1.1 to -0.3 eV for Cr, +0.3 to +0.4 eV for Fe and +0.2 to +0.9 eV for Co (at most 0.3%), and no other element was tested. A distance between such a line and another element's has that error too, and shifts between like compounds should be surer. On the molecules by which we chose the PAW files, r²SCAN's shifts differed on average from those of all-electron PySCF, whose whole core relaxes, by 0.06 eV for Sc (3%; 3 molecules; 0.05 eV in the final-state part alone), 0.05 eV for C (1%; 10 molecules; 0.03 eV in the final-state part alone), 0.03 eV for O (2%; 8 molecules; 0.05 eV in the final-state part alone) and 0.18 eV for Si (7%; 6 molecules; 0.11 eV in the final-state part alone). In tests on a few insulators and semiconductors, a line moved by 0.03 eV on average and 0.16 at most with the holes twice as far apart, at the same coverage (21 holes, in PBEsol); by 0.03 eV on average and 0.10 at most with a thicker slab (9 holes, in PBEsol); by 0.01 eV on average and 0.08 at most with a finer k-mesh (15 holes, in PBEsol); by 0.03 eV on average and 0.13 at most with a cutoff of 600 eV and exact projectors (9 holes, in r²SCAN). Between our thin slabs of one compound, the distance of the substrate's own lines from each other varies by up to about 0.4 eV (0.7 in SrTiO₃). No shift of a surface species from a free molecule was checked against measurements, and such a one also has the error of the face's vacuum level. The lines are for this coverage, and include the field of the species in the other cells. In three PBEsol tests outside metals, a quarter of the coverage moved a line by 0.14 to 0.37 eV, or 14 to 27% of the species' change to the vacuum level. A line also depends on its structure: bonds 0.02 Å shorter moved one molecule's Hf 4f by 0.22 eV.", "doubts_on_the_structure": ["It counts as whole, but has 4 Sc–C bonds stretched by over 18%, and so has gone part of the way to a reaction."], "substrate": {"about": "Its own lines are of a hole on one atom near the clean slab's middle, which is only 4 Å under its outermost atoms, moved by their initial-state shifts to the mean of that element's atoms there.", "binding_energy_eV": {"Si 2p3/2": {"r²SCAN": 108.64, "HSE06": 108.69, "PBEsol": 108.4}, "O 1s": {"r²SCAN": 537.97, "HSE06": 537.95, "PBEsol": 537.94}}, "electronic_permittivity_in_the_slab's_middle_in_r²SCAN": 2.2, "change_of_the_vacuum_level_from_the_clean_face's_in_r²SCAN_eV": -0.12}, "lines": [{"line": "Sc 2p3/2", "atom": "Sc1", "which_is": "Sc in Sc(MeCp)3, bonded to 11 C, and to O of the surface", "atoms_like_it_with_itself": 1, "bond_lengths_ang": {"C": "2.44 to 2.55", "surface O": [2.34]}, "height_over_the_clean_face's_outermost_heavy_atom_ang": 2.2, "binding_energy_eV": {"r²SCAN": 404.86, "HSE06": 404.93, "PBEsol": 404.68}, "shifts": [{"from": "free Sc(MeCp)3's Sc bonded to 15 C", "eV": {"r²SCAN": -0.52, "HSE06": -0.46, "PBEsol": -0.57}, "initial-state_part_in_r²SCAN_eV": -0.01, "final-state_part_in_r²SCAN_eV": -0.51}], "in_r²SCAN": {"bader_charge_without_and_with_the_hole_e": [1.8, 1.63], "species'_gain_of_bader_electrons_with_the_hole": 0.08, "correction_for_the_hole's_images_already_included_eV": 2.31}}, {"line": "C 1s", "atom": "C2", "which_is": "C in Sc(MeCp)3, bonded to H, 2 C and Sc", "atoms_like_it_with_itself": 1, "bond_lengths_ang": {"H": [1.08], "C": [1.42, 1.43], "Sc": [2.44]}, "height_over_the_clean_face's_outermost_heavy_atom_ang": 1.2, "binding_energy_eV": {"r²SCAN": 288.33, "HSE06": 288.35, "PBEsol": 288.44}, "shifts": [{"from": "free Sc(MeCp)3's C bonded to H, 2 C and Sc (the one at 289.36 eV in r²SCAN, 1.41, 1.41 and 2.50 Å from its heavy neighbours)", "eV": {"r²SCAN": -1.03, "HSE06": -1.08, "PBEsol": -1.03}, "initial-state_part_in_r²SCAN_eV": -0.43, "final-state_part_in_r²SCAN_eV": -0.6}], "in_r²SCAN": {"bader_charge_without_and_with_the_hole_e": [-0.28, -1.32], "species'_gain_of_bader_electrons_with_the_hole": 0.07, "correction_for_the_hole's_images_already_included_eV": 2.25}}, {"line": "C 1s", "atom": "C3", "which_is": "C in Sc(MeCp)3, bonded to H, 2 C and Sc", "atoms_like_it_with_itself": 8, "bond_lengths_ang": {"H": [1.08], "C": [1.42, 1.42], "Sc": [2.46]}, "height_over_the_clean_face's_outermost_heavy_atom_ang": 4.4, "binding_energy_eV": {"r²SCAN": 289.15, "HSE06": 289.21, "PBEsol": 289.23}, "shifts": [{"from": "free Sc(MeCp)3's C bonded to H, 2 C and Sc (the one at 289.19 eV in r²SCAN, 1.41, 1.41 and 2.67 Å from its heavy neighbours)", "eV": {"r²SCAN": -0.05, "HSE06": -0.05, "PBEsol": -0.08}, "initial-state_part_in_r²SCAN_eV": 0.36, "final-state_part_in_r²SCAN_eV": -0.41}], "in_r²SCAN": {"bader_charge_without_and_with_the_hole_e": [-0.18, -1.29], "species'_gain_of_bader_electrons_with_the_hole": 0.07, "range_of_the_like_atoms'_initial-state_shifts_from_this_one_eV": [-0.08, 0.04], "correction_for_the_hole's_images_already_included_eV": 2.36}}, {"line": "C 1s", "atom": "C4", "which_is": "C in Sc(MeCp)3, bonded to 3 C and Sc", "atoms_like_it_with_itself": 2, "bond_lengths_ang": {"C": [1.41, 1.42, 1.5], "Sc": [2.52]}, "height_over_the_clean_face's_outermost_heavy_atom_ang": 3.5, "binding_energy_eV": {"r²SCAN": 289.39, "HSE06": 289.46, "PBEsol": 289.5}, "shifts": [{"from": "free Sc(MeCp)3's C bonded to 3 C and Sc", "eV": {"r²SCAN": -0.3, "HSE06": -0.29, "PBEsol": -0.33}, "initial-state_part_in_r²SCAN_eV": 0.21, "final-state_part_in_r²SCAN_eV": -0.51}], "in_r²SCAN": {"bader_charge_without_and_with_the_hole_e": [-0.18, -1.25], "species'_gain_of_bader_electrons_with_the_hole": 0.07, "range_of_the_like_atoms'_initial-state_shifts_from_this_one_eV": [0.0, 0.09], "correction_for_the_hole's_images_already_included_eV": 2.33}}, {"line": "C 1s", "atom": "C5", "which_is": "C in Sc(MeCp)3, bonded to H and 2 C", "atoms_like_it_with_itself": 3, "bond_lengths_ang": {"H": [1.08], "C": [1.4, 1.43]}, "height_over_the_clean_face's_outermost_heavy_atom_ang": 2.3, "binding_energy_eV": {"r²SCAN": 288.37, "HSE06": 288.4, "PBEsol": 288.46}, "shifts": [{"from": "free Sc(MeCp)3's C bonded to H, 2 C and Sc (the one at 289.22 eV in r²SCAN, 1.41, 1.42 and 2.51 Å from its heavy neighbours)", "eV": {"r²SCAN": -0.86, "HSE06": -0.89, "PBEsol": -0.88}, "initial-state_part_in_r²SCAN_eV": -0.27, "final-state_part_in_r²SCAN_eV": -0.59}], "in_r²SCAN": {"bader_charge_without_and_with_the_hole_e": [-0.14, -1.24], "species'_gain_of_bader_electrons_with_the_hole": 0.07, "range_of_the_like_atoms'_initial-state_shifts_from_this_one_eV": [-0.12, 0.04], "correction_for_the_hole's_images_already_included_eV": 2.27}}, {"line": "C 1s", "atom": "C6", "which_is": "C in Sc(MeCp)3, bonded to 3 C", "atoms_like_it_with_itself": 1, "bond_lengths_ang": {"C": [1.4, 1.42, 1.5]}, "height_over_the_clean_face's_outermost_heavy_atom_ang": 2.5, "binding_energy_eV": {"r²SCAN": 288.63, "HSE06": 288.67, "PBEsol": 288.76}, "shifts": [{"from": "free Sc(MeCp)3's C bonded to 3 C and Sc", "eV": {"r²SCAN": -1.06, "HSE06": -1.09, "PBEsol": -1.07}, "initial-state_part_in_r²SCAN_eV": -0.49, "final-state_part_in_r²SCAN_eV": -0.57}], "in_r²SCAN": {"bader_charge_without_and_with_the_hole_e": [-0.06, -1.24], "species'_gain_of_bader_electrons_with_the_hole": 0.08, "correction_for_the_hole's_images_already_included_eV": 2.28}}, {"line": "C 1s", "atom": "C7", "which_is": "C in Sc(MeCp)3, bonded to 3 H and C", "atoms_like_it_with_itself": 3, "bond_lengths_ang": {"H": [1.09, 1.09, 1.09], "C": [1.5]}, "height_over_the_clean_face's_outermost_heavy_atom_ang": 4.8, "binding_energy_eV": {"r²SCAN": 290.09, "HSE06": 290.11, "PBEsol": 290.06}, "shifts": [{"from": "free Sc(MeCp)3's C bonded to 3 H and C", "eV": {"r²SCAN": -0.41, "HSE06": -0.41, "PBEsol": -0.44}, "initial-state_part_in_r²SCAN_eV": 0.08, "final-state_part_in_r²SCAN_eV": -0.49}], "in_r²SCAN": {"bader_charge_without_and_with_the_hole_e": [0.04, -1.12], "species'_gain_of_bader_electrons_with_the_hole": 0.06, "range_of_the_like_atoms'_initial-state_shifts_from_this_one_eV": [-0.33, 0.05], "correction_for_the_hole's_images_already_included_eV": 2.43}}, {"line": "O 1s", "atom": "O8", "which_is": "surface O bonded to H and Si, and to Sc of the species", "atoms_like_it_with_itself": 1, "bond_lengths_ang": {"H": [0.97], "Si": [1.65], "species Sc": [2.34]}, "height_over_the_clean_face's_outermost_heavy_atom_ang": 0.2, "binding_energy_eV": {"r²SCAN": 538.83, "HSE06": 538.84, "PBEsol": 538.73}, "shifts": [{"from": "the substrate's own line", "eV": {"r²SCAN": 0.86, "HSE06": 0.88, "PBEsol": 0.79}, "initial-state_part_in_r²SCAN_eV": 0.86, "final-state_part_in_r²SCAN_eV": 0.0}], "in_r²SCAN": {"bader_charge_without_and_with_the_hole_e": [-1.52, null], "correction_for_the_hole's_images_already_included_eV": 2.18}}], "agreement_of_the_functionals": {"shifts_whose_sign_they_agree_on": 7, "shifts_whose_sign_they_disagree_on": 0, "other_shifts_within_0.1_eV_of_zero_in_one_or_more": 1, "their_mean_span": "0.05 eV, or 8% of the shifts' mean size"}, "clean_face's_top_atoms'_binding_energies_in_r²SCAN_eV": ["O bonded to H and Si, 0.3 Å deep: 538.52", "O bonded to 2 Si, 1.3 Å deep: 538.13", "O bonded to 2 Si, 1.9 Å deep: 538.04", "O bonded to 2 Si, 2.9 Å deep: 537.98"], "structure": {"about": "In Å, with z along the outward normal. The atoms with lines are numbered, and the rest of the species and the slab's nearest atoms follow.", "cell_ang": [[12.857, 0.0, 0.0], [-2.052, 12.692, 0.0], [0.0, 0.0, 24.0]], "atoms": ["Sc1 0.00 0.00 0.00", "C2 0.59 2.14 -1.00", "C3 -1.16 0.09 2.17", "C4 2.13 -0.37 1.29", "C5 1.01 2.96 0.10", "C6 0.06 3.96 0.30", "C7 2.44 0.38 2.55", "O8 -0.82 -0.81 -2.04", "C 2.52 -0.02 -0.02", "C 1.45 -1.61 1.21", "C 1.41 -2.01 -0.14", "C 2.08 -1.03 -0.91", "H 3.07 0.87 -0.30", "H 1.96 -0.08 3.41", "H 3.51 0.39 2.74", "H 2.11 1.42 2.50", "H 1.05 -2.15 2.05", "H 0.95 -2.91 -0.52", "H 2.21 -1.03 -1.98", "C -1.66 -1.10 1.59", "C -1.56 -2.49 2.14", "C -2.39 -0.73 0.44", "C -2.37 0.68 0.32", "C -1.61 1.19 1.40", "H -0.56 0.15 3.07", "H -0.91 -2.53 3.02", "H -2.55 -2.83 2.46", "H -1.19 -3.21 1.41", "H -2.94 -1.42 -0.19", "H -2.84 1.27 -0.45", "H -1.37 2.23 1.56", "C 0.07 5.01 1.37", "C -0.97 3.79 -0.67", "C -0.64 2.68 -1.47", "H 1.94 2.87 0.64", "H 1.06 5.07 1.84", "H -0.65 4.79 2.16", "H -0.17 6.00 0.98", "H -1.88 4.37 -0.74", "H -1.22 2.32 -2.30", "H 1.26 1.55 -1.60", "H -1.68 -1.18 -1.82", "Si -0.67 -0.35 -3.62", "H 0.53 4.70 -1.86", "O 0.62 0.60 -3.62", "H 0.33 -4.54 -2.19", "O -4.63 2.02 -2.20", "O -2.02 0.45 -4.00", "O 1.73 -2.71 -3.99", "O -3.11 3.72 -3.56", "O -4.23 -1.40 -2.53", "O -0.51 -1.59 -4.64", "O -0.62 3.90 -4.45", "H -4.53 -0.50 -2.34", "O 2.70 -4.38 -2.24", "O 1.76 2.97 -4.11", "Si 1.64 1.42 -4.55", "O 4.84 1.80 -2.52", "O -0.58 -4.61 -2.51", "O 4.30 -2.59 -3.54", "O 1.02 5.10 -2.61", "O 3.11 0.78 -4.36", "H -5.52 2.09 -1.83", "H 4.55 2.71 -2.37", "Si 3.04 -3.60 -3.63"]}, "run_times": ["the ground state of a slab in VASP, in PBEsol and then r²SCAN and then HSE06, with its answer to a field (152 atoms): 1,596 s on 16 vCPUs (AMD EPYC).", "a core hole of a slab in VASP, in PBEsol and then r²SCAN and then HSE06, 8 runs (152 atoms): 775 to 1,442 s each on 16 vCPUs (AMD EPYC, Intel Xeon)."]}